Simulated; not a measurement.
{"material": "amorphous Ge₃₁Si₂₇B₂₃P₁₉ oxide", "nominal_atomic_percent": {"B": 7.72, "Ge": 10.4, "O": 66.44, "P": 6.38, "Si": 9.06}, "how_its_cells_were_made": "The learned potential PET-MAD-S 1.6 cooled 6 melts of about 99 atoms (starting temperature 3700 to 4500 K) at 100 to 120 K/ps, with its pressure corrected to DFT's, to 45% of their starting temperature, and then to 300 K in a few ps. VASP, in r²SCAN+rVV10 without spin, then relaxed each glass's atoms and volume at 0 K. Springs kept the hot anions from pairing. So fast a quench leaves more disorder than a real glass has, and the composition may really crystallise or unmix.", "cell": "Number 2 of 6. One cell's values scatter about the glass's.", "atoms_in_the_cell": {"B": 7, "Ge": 10, "O": 66, "P": 7, "Si": 9}, "structure": {"method": "A learned potential's quench, last relaxed in r²SCAN+rVV10 by our DFT code.", "cubic_cell_side_angstrom": 11.197, "positions_angstrom": {"B": [[7.11, 4.33, 3.39], [2.24, 5.72, 9.82], [1.61, 7.99, 7.13], [7.38, 5.62, 10.12], [1.27, 1.28, 4.83], [0.75, 3.9, 10.72], [8.26, 8.31, 8.22]], "Ge": [[9.78, 10.27, 7.73], [7.99, 9.63, 1.17], [5.69, 2.59, 1.95], [3.01, 4.31, 7.9], [11.12, 6.57, 1.84], [3.37, 3.43, 11.13], [9.43, 7.54, 10.75], [7.93, 1.75, 8.35], [9.56, 4.18, 9.35], [10.5, 6.09, 6.87]], "O": [[2.59, 4.15, 6.19], [10.81, 10.7, 6.34], [7.18, 7.5, 7.99], [1.03, 5.15, 10.31], [9.82, 5.71, 8.47], [1.69, 6.68, 4.15], [5.9, 4.48, 4.08], [11.17, 4.54, 6.45], [8.88, 8.89, 7.14], [5.14, 8.87, 6.19], [1.26, 5.4, 2.01], [4.78, 2.38, 5.6], [10.96, 10.53, 8.99], [3.86, 1.94, 10.32], [8.45, 0.2, 7.83], [7.67, 7.47, 3.75], [8.71, 1.69, 0.41], [8.25, 4.94, 3.78], [1.66, 3.13, 0.24], [3.43, 4.8, 10.02], [0.95, 7.92, 1.19], [8.16, 10.55, 2.68], [4.62, 3.7, 1.09], [8.85, 8.63, 9.41], [4.76, 3.79, 7.69], [11.16, 7.75, 10.05], [6.65, 2.22, 7.18], [2.27, 0.21, 8.98], [6.19, 1.28, 0.89], [6.93, 1.53, 9.77], [9.26, 0.41, 4.62], [1.66, 9.46, 10.57], [4.86, 6.75, 7.69], [0.68, 2.2, 5.64], [10.35, 9.33, 4.19], [5.42, 6.54, 2.62], [2.71, 7.66, 6.41], [10.05, 6.14, 0.56], [0.55, 0.25, 4.25], [10.72, 3.39, 10.39], [9.23, 6.43, 5.73], [9.45, 8.8, 0.83], [6.75, 8.46, 1.42], [7.49, 10.71, 11.08], [2.38, 7.07, 10.43], [0.35, 7.46, 6.97], [10.21, 6.66, 3.3], [3.39, 4.97, 3.3], [4.53, 1.85, 3.01], [8.0, 4.41, 10.09], [7.09, 3.56, 2.28], [2.23, 5.79, 8.36], [6.16, 5.75, 9.44], [1.18, 4.15, 4.06], [2.58, 1.36, 4.55], [7.85, 6.73, 10.7], [2.25, 2.79, 8.45], [9.18, 2.91, 8.17], [7.17, 10.31, 5.01], [4.65, 11.07, 4.89], [5.39, 8.26, 9.68], [1.76, 9.07, 7.97], [7.06, 1.34, 3.83], [5.47, 8.95, 3.6], [4.62, 6.49, 5.13], [4.36, 1.31, 7.82]], "P": [[7.46, 1.08, 0.0], [1.89, 5.41, 3.45], [10.54, 10.63, 4.81], [5.14, 2.43, 7.09], [7.85, 0.11, 3.98], [1.24, 7.99, 10.87], [5.86, 7.18, 8.83]], "Si": [[8.86, 6.41, 4.15], [6.37, 7.83, 2.85], [1.12, 3.77, 5.65], [4.29, 7.49, 6.35], [4.18, 1.34, 4.46], [1.32, 10.12, 9.08], [3.13, 1.53, 8.95], [5.6, 9.79, 4.95], [4.8, 5.63, 3.8]]}}, "density": {"method": "The volume that VASP's r²SCAN+rVV10 gave after the learned potential's quench.", "known_error": "It was 4% from the measured density (root mean square) in 45 oxide glasses and dense films.", "g_per_cm3": 2.75}, "thermal_conductivity": {"method": "Calculated by the harmonic theory of Allen and Feldman, in r²SCAN+rVV10 without spin, by our plane-wave PAW DFT code. That relaxed the cell's atoms again at its volume, to 0.003 eV/Å, and found its force constants by perturbation theory, at 500 eV and Γ. They were interpolated to 4×4×4 wavevectors, with the long-ranged forces of the Born charges. A mode's diffusivity sums its couplings to the others by the heat flux, and we gave that sum's delta function a Gaussian's standard deviation of 1.6 meV, which is four spacings of the lower half of the modes. The modes have Bose–Einstein statistics, and the structure is frozen at every temperature. Anharmonicity, the long free paths of sound waves, any electrons' heat and a film's interfaces are left out.", "known_error": "It usually reads low, and it failed its check on films. For about 55 bulk oxide glasses at room temperature, it gave a median 0.8 of the measured value, and 0.65 to 1.1 for eight in ten. About a quarter of those were measured as diffusivities, which we multiplied by our own heat capacities. For 19 oxide and nitride films the median was 0.8 too, but that range was 0.5 to 1.6, and it predicted the changes between one laboratory's films no better than assuming none. In–Zn and In–Ga–Zn oxides read 0.45 to 0.75, and no oxide of Hf or Zr could be checked. Other temperatures are nearly unchecked, and the cold values can be much lower still, as Si₃N₄'s was at 100 K.", "at_300_k_w_per_m_k": 0.606, "along_x_y_and_z_at_300_k_w_per_m_k": [0.745, 0.552, 0.521], "by_temperature_w_per_m_k": {"100 K": 0.361, "150 K": 0.463, "200 K": 0.527, "250 K": 0.572, "300 K": 0.606, "400 K": 0.654, "500 K": 0.685, "600 K": 0.707}}, "dielectric_response": {"method": "Perturbation theory in r²SCAN+rVV10 by our DFT code, on a shifted 2×2×2 mesh, with the ions' part from the harmonic modes at Γ. One soft mode can dominate that part in a cell.", "known_error": "These weren't themselves checked against measurements. In 356 oxide cells both constants were a median 2% above those of a method in VASP, whose static constant erred by about 25% against measured oxides. That one was 1.6 to 1.8 times too high for five of nine films with much La or Zr, and only 0.4 to 0.6 of the four highest measured constants, those of Nb₂O₅, SrTa₂O₆, LaLuO₃ and a bismuth borate.", "electronic_dielectric_constant": 2.35, "static_dielectric_constant": 5.22, "mean_born_charges_e": {"B": 2.25, "Ge": 3.35, "O": -1.57, "P": 3.44, "Si": 3.38}}, "run_times": ["r²SCAN+rVV10 relaxation, perturbation theory with a field and Allen–Feldman sums in our DFT code (99 atoms): 471 s on 16 vCPUs (AMD EPYC)."]}